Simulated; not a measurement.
{"material": "amorphous Si₆₄Sc₂₂La₁₄ oxynitride with 27% N", "family": "silicate, aluminate and oxynitride glasses", "design": {"Al": 0, "Mg": 0, "Sr": 0, "La": 14, "Y": 0, "Sc": 22, "Ta": 0, "Ti": 0, "nitrogen": 27}, "nominal_atomic_percent": {"Si": 24.58, "Sc": 8.45, "La": 5.38, "O": 44.96, "N": 16.63}, "method": "A learned potential (a NEP fitted to r²SCAN) cooled 16 melts of about 401 atoms from 3965 K at 7 K/ps in LAMMPS. Anions were kept from pairing in the melts, and any percentage of N in the name is of the anions. The densities and neighbours are the potential's, at 300 K, over the 16 that stayed amorphous. The mean coordination counts the anions around a cation, which lie within 3.2 Å of La, 2.75 Å of Sc and 2.1 Å of Si, or 0.1 Å more for nitrogen. The neighbours are counted in the same way. The rest are means over small cells, which the potential quenched faster. r²SCAN in the DFT code relaxed the atoms without spin, in a cell whose volume the potential had set, and HSE06 was run on the result. A gap lies between a cell's highest filled and lowest empty levels at Γ, so tail and defect states count. The formation energy is from the elements' crystals and O₂ and N₂ molecules, with no correction. The quench is many orders of magnitude faster than any real melt's, and the glass has no hydrogen or pores, so a deposited film may be denser or lighter. This composition may crystallise, unmix or lose nitrogen when it is really melted.", "check_against_measurements": {"summary": "This method's density was compared with 56 measurements on bulk silicate, aluminate and oxynitride glasses, of which 23 were new after the potential's last refit. It was 4% low on average and 11% low at worst, in the only glass with Ta, and a change between two glasses was off by 3.7% (root mean square). Only one glass had Ti, and every one with nitrogen also had Mg, Sr, Sc, Y or La. The number density is the same quantity over the known mean mass, so it has the same errors. No deposited film was compared, and nor was any gap, formation energy or coordination number.", "properties": {"density": {"bar": "met", "least_change_taken_as_resolved": "8%"}, "number density": {"bar": "met", "least_change_taken_as_resolved": "8%"}}}, "density_g_per_cm3": {"mean": 3.491, "standard_error": 0.01}, "atoms_per_nm3": {"mean": 75.93, "standard_error": 0.179}, "mean_coordination": {"mean": 4.803, "standard_error": 0.011}, "formation_energy_ev_per_atom": {"mean": -2.656, "standard_error": 0.005}, "r2scan_gap_ev": {"mean": 3.203, "standard_error": 0.08}, "hse06_gap_ev": {"mean": 4.405, "standard_error": 0.061}, "each_glass_density_g_per_cm3": [3.489, 3.518, 3.462, 3.526, 3.534, 3.449, 3.535, 3.44, 3.488, 3.468, 3.506, 3.468, 3.53, 3.545, 3.415, 3.476], "neighbours": {"La": {"O": {"number": 5.648, "distance_angstrom": 2.596}, "N": {"number": 1.578, "distance_angstrom": 2.684}}, "Sc": {"O": {"number": 4.297, "distance_angstrom": 2.163}, "N": {"number": 1.293, "distance_angstrom": 2.263}}, "Si": {"O": {"number": 2.478, "distance_angstrom": 1.647}, "N": {"number": 1.525, "distance_angstrom": 1.72}}}, "small_cells": {"asked": 6, "relaxed": 6, "with_hse06": 6, "whose_relaxation_ended_early": 0, "with_crystalline_order": 0}, "run_times": ["a learned potential's quench at 7 K/ps in LAMMPS, 4 melts to a run, 4 runs (401 atoms): 4,277 to 4,994 s each on 4 vCPUs (AMD EPYC, Intel Xeon).", "a learned potential's quench of 6 small cells in LAMMPS (78 atoms): 323 s on 4 vCPUs (AMD EPYC).", "r²SCAN relaxation, 6 runs (78 to 81 atoms): 35 to 72 s each on 16 vCPUs (AMD EPYC, Intel Xeon).", "r²SCAN single point, 6 runs (78 to 81 atoms): 5 to 10 s each on 16 vCPUs (AMD EPYC).", "HSE06 single point, 6 runs (78 to 81 atoms): 11 to 25 s each on 16 vCPUs (AMD EPYC)."]}